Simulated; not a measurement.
{"material": "Cu(111) on IrSi(010) (MnP structure)", "family": "metal films on silicides and a germanide", "design": {"metal": "Cu(111)", "substrate": "IrSi(010)"}, "interface": "Cu(111) on IrSi(010) (MnP structure)", "metal_structure": "fcc", "model": "A clean film on a clean face, at 0 K. It is strained to a common cell with at least six of its atoms to a layer, and never to a smaller one or a multiple of that, even where the two lattices match, so it usually meets the face at many different sites. The work of adhesion is the work to part them, or twice the metal's surface energy if that is less. The contact angle follows from it by the Young–Dupré equation.", "method": "r²SCAN+rVV10 with PAW at 450 eV, in the DFT code. The learned potential PET-MAD searched for the face's reconstruction and the film's placing, and DFT relaxed the lowest that it found, with the ceramic's lower half held and the film's outer layers rigid. There is no dipole correction. The metal's surface energy is for the film's own strain, by r²SCAN+rVV10, with its own PAW datasets and a smooth cutoff centred on 450 eV. The crystal was strained in the plane as the film is, and its planes' spacing was relaxed. A slab of eight such planes, with one cell in the plane and so no room to reconstruct, was relaxed along its normal, and counted from that crystal. Left free, its planes had moved sideways by under 0.5 Å. With no strain that method gives 1.87 J/m², against 1.85 at 450 eV in the DFT code. Each material's crystal, the ceramic's surface energy and an insulator's band edges were calculated once beforehand, and aren't among this design's timed runs. The crystals and edges are from the DFT code, and a surface energy whose method isn't given above is from the DFT code.", "check_against_measurements": {"summary": "No measurement of wetting was found for these crystals, so the values are unchecked. On insulating oxides and halides, the same method's changes were 0.73 J/m² off, against 0.84 for predicting none.", "properties": {}}, "caution": "Some of these results are doubtful; see the notes after them.", "work_of_adhesion_J_per_m2": 3.41, "work_to_part_J_per_m2": 3.41, "work_to_part_before_sides_relax_J_per_m2": 3.8, "work_to_part_by_PET_MAD_J_per_m2": 2.82, "given_back_as_sides_relax_J_per_m2": {"film": 0.26, "ceramic": 0.14}, "contact_angle_degrees": 29, "metal_surface_energy_J_per_m2": 1.81, "ceramic_surface_energy_mean_of_both_faces_J_per_m2": 2.35, "first_layer_above_highest_ceramic_atom_angstrom": 1.92, "first_layer_to_nearest_ceramic_atom": {"Cu–Ir": {"least_angstrom": 2.49, "mean_angstrom": 2.89, "film_atoms": 14, "film_atoms_near_the_least": 10, "near_means_within_angstrom": 0.35}, "Cu–Si": {"least_angstrom": 2.33, "mean_angstrom": 2.56, "film_atoms": 14, "film_atoms_near_the_least": 10, "near_means_within_angstrom": 0.35}}, "in_the_top_angstrom_of_a_cell_of_the_bare_face": "2 Si and 2 Ir", "area_angstrom2": 69.4, "film_principal_strains": [-0.0404, -0.0592], "angle_as_laid_between_film_shortest_in_plane_bond_and_face_shortest_repeat_degrees": 10.7, "k_mesh": [4, 3, 1], "crystals": ["IrSi is indexed in Pnma, with a = 5.536 Å, b = 3.232 Å, c = 6.268 Å, as DFT relaxed it. It started from the Crystallography Open Database's entry 1527672, which PET-MAD relaxed first."], "structure_relaxed_by_PET_MAD": {"cell_angstrom": [[-6.268, 0.0, 0.0], [0.0, -11.072, 0.0], [0.0, 0.0, 27.466]], "elements": ["Ir", "Ir", "Ir", "Ir", "Si", "Si", "Si", "Si", "Ir", "Ir", "Ir", "Ir", "Si", "Si", "Si", "Si", "Ir", "Ir", "Ir", "Ir", "Si", "Si", "Si", "Si", "Ir", "Ir", "Ir", "Ir", "Si", "Si", "Si", "Si", "Ir", "Ir", "Ir", "Ir", "Si", "Si", "Si", "Si", "Ir", "Ir", "Ir", "Ir", "Si", "Si", "Si", "Si", "Cu", "Cu", "Cu", "Cu", "Cu", "Cu", "Cu", "Cu", "Cu", "Cu", "Cu", "Cu", "Cu", "Cu", "Cu", "Cu", "Cu", "Cu", "Cu", "Cu", "Cu", "Cu", "Cu", "Cu", "Cu", "Cu", "Cu", "Cu", "Cu", "Cu", "Cu", "Cu", "Cu", "Cu", "Cu", "Cu", "Cu", "Cu", "Cu", "Cu", "Cu", "Cu", "Cu", "Cu", "Cu", "Cu", "Cu", "Cu", "Cu", "Cu", "Cu", "Cu", "Cu", "Cu", "Cu", "Cu"], "positions_angstrom": [[-4.977, -5.441, 5.599], [-4.977, -10.977, 5.599], [-4.422, -2.673, 5.599], [-4.422, -8.209, 5.599], [-2.867, -4.496, 5.5], [-2.867, -10.032, 5.5], [-0.264, -1.728, 5.5], [-0.264, -7.264, 5.5], [-1.307, -11.062, 6.941], [-1.307, -5.526, 6.941], [-1.824, -2.758, 6.94], [-1.824, -8.294, 6.94], [-3.515, -1.004, 7.017], [-3.515, -6.54, 7.017], [-5.884, -3.772, 7.016], [-5.884, -9.307, 7.016], [-4.983, -5.526, 8.648], [-4.983, -11.062, 8.648], [-4.418, -2.758, 8.648], [-4.418, -8.294, 8.648], [-2.742, -4.532, 8.648], [-2.742, -10.068, 8.648], [-0.392, -1.764, 8.648], [-0.392, -7.3, 8.648], [-1.28, 0.006, 10.274], [-1.292, -5.531, 10.261], [-1.843, -2.756, 10.272], [-1.847, -8.299, 10.266], [-3.567, -1.006, 10.296], [-3.558, -6.561, 10.273], [-5.85, -3.78, 10.28], [-5.848, -9.325, 10.273], [-4.953, -5.564, 11.956], [-4.906, -0.02, 12.04], [-4.458, -2.793, 11.974], [-4.471, -8.335, 11.947], [-2.757, -4.526, 11.893], [-2.725, -10.054, 11.914], [-0.373, -1.74, 11.92], [-0.4, -7.297, 11.914], [-1.261, -0.075, 13.411], [-1.277, -5.604, 13.385], [-1.834, -2.869, 13.36], [-1.899, -8.348, 13.43], [-3.462, -1.133, 13.59], [-3.48, -6.535, 13.517], [-5.881, -3.814, 13.574], [-5.963, -9.323, 13.516], [-5.267, -5.917, 14.975], [-9.292, -5.195, 15.54], [-7.053, -4.372, 15.67], [-5.685, -8.346, 15.648], [-3.502, -7.596, 15.647], [-7.462, -6.797, 15.68], [-6.097, -10.665, 15.622], [-3.855, -9.943, 14.556], [-8.0, -9.185, 15.782], [-6.614, -13.041, 15.379], [-4.38, -12.23, 15.733], [-8.44, -11.483, 15.763], [-4.817, -14.636, 15.676], [-8.874, -13.862, 15.774], [-6.639, -5.686, 17.755], [-4.406, -4.907, 17.699], [-8.442, -4.122, 17.787], [-7.084, -8.06, 17.802], [-4.856, -7.256, 17.724], [-8.884, -6.483, 17.766], [-7.531, -10.437, 17.827], [-5.292, -9.643, 17.752], [-9.34, -8.851, 17.797], [-7.988, -12.808, 17.817], [-5.765, -12.018, 17.741], [-3.514, -11.21, 17.813], [-6.208, -14.379, 17.754], [-3.968, -13.596, 17.82], [-8.01, -5.408, 19.91], [-5.772, -4.617, 19.91], [-3.533, -3.826, 19.91], [-8.458, -7.78, 19.91], [-6.219, -6.989, 19.91], [-3.981, -6.199, 19.91], [-8.905, -10.153, 19.91], [-6.667, -9.362, 19.91], [-4.429, -8.571, 19.91], [-9.353, -12.525, 19.91], [-7.115, -11.734, 19.91], [-4.876, -10.944, 19.91], [-7.562, -14.107, 19.91], [-5.324, -13.316, 19.91], [-5.324, -5.935, 21.966], [-9.353, -5.144, 21.966], [-7.115, -4.353, 21.966], [-5.772, -8.308, 21.966], [-3.533, -7.517, 21.966], [-7.562, -6.726, 21.966], [-6.219, -10.68, 21.966], [-3.981, -9.889, 21.966], [-8.01, -9.098, 21.966], [-6.667, -13.053, 21.966], [-4.429, -12.262, 21.966], [-8.458, -11.471, 21.966], [-4.876, -14.634, 21.966], [-8.905, -13.844, 21.966]]}, "structure_relaxed_by_DFT": {"cell_angstrom": [[-6.268, 0.0, 0.0], [0.0, -11.072, 0.0], [0.0, 0.0, 27.466]], "elements": ["Ir", "Ir", "Ir", "Ir", "Si", "Si", "Si", "Si", "Ir", "Ir", "Ir", "Ir", "Si", "Si", "Si", "Si", "Ir", "Ir", "Ir", "Ir", "Si", "Si", "Si", "Si", "Ir", "Ir", "Ir", "Ir", "Si", "Si", "Si", "Si", "Ir", "Ir", "Ir", "Ir", "Si", "Si", "Si", "Si", "Ir", "Ir", "Ir", "Ir", "Si", "Si", "Si", "Si", "Cu", "Cu", "Cu", "Cu", "Cu", "Cu", "Cu", "Cu", "Cu", "Cu", "Cu", "Cu", "Cu", "Cu", "Cu", "Cu", "Cu", "Cu", "Cu", "Cu", "Cu", "Cu", "Cu", "Cu", "Cu", "Cu", "Cu", "Cu", "Cu", "Cu", "Cu", "Cu", "Cu", "Cu", "Cu", "Cu", "Cu", "Cu", "Cu", "Cu", "Cu", "Cu", "Cu", "Cu", "Cu", "Cu", "Cu", "Cu", "Cu", "Cu", "Cu", "Cu", "Cu", "Cu", "Cu", "Cu"], "positions_angstrom": [[-4.977, -5.441, 5.599], [-4.977, -10.977, 5.599], [-4.422, -2.673, 5.599], [-4.422, -8.209, 5.599], [-2.867, -4.496, 5.5], [-2.867, -10.032, 5.5], [-0.264, -1.728, 5.5], [-0.264, -7.264, 5.5], [-1.307, -11.062, 6.941], [-1.307, -5.526, 6.941], [-1.824, -2.758, 6.94], [-1.824, -8.294, 6.94], [-3.515, -1.004, 7.017], [-3.515, -6.54, 7.017], [-5.884, -3.772, 7.016], [-5.884, -9.307, 7.016], [-4.983, -5.526, 8.648], [-4.983, -11.062, 8.648], [-4.418, -2.758, 8.648], [-4.418, -8.294, 8.648], [-2.742, -4.532, 8.648], [-2.742, -10.068, 8.648], [-0.392, -1.764, 8.648], [-0.392, -7.3, 8.648], [-1.253, -0.023, 10.277], [-1.275, -5.564, 10.262], [-1.864, -2.787, 10.268], [-1.867, -8.333, 10.267], [-3.53, -0.994, 10.257], [-3.523, -6.568, 10.227], [-5.892, -3.781, 10.227], [-5.87, -9.327, 10.24], [-4.978, -5.537, 11.841], [-4.925, 0.001, 11.966], [-4.43, -2.768, 11.854], [-4.453, -8.309, 11.882], [-2.786, -4.545, 11.837], [-2.75, -10.07, 11.866], [-0.346, -1.756, 11.866], [-0.371, -7.313, 11.86], [-1.243, -0.077, 13.318], [-1.265, -5.598, 13.282], [-1.842, -2.869, 13.27], [-1.931, -8.334, 13.328], [-3.478, -1.144, 13.521], [-3.516, -6.518, 13.455], [-5.859, -3.814, 13.485], [-5.978, -9.315, 13.452], [-5.26, -5.9, 15.016], [-9.264, -5.161, 15.425], [-7.055, -4.34, 15.56], [-5.671, -8.34, 15.574], [-3.493, -7.576, 15.567], [-7.458, -6.789, 15.563], [-6.115, -10.656, 15.544], [-3.872, -9.928, 14.466], [-8.002, -9.159, 15.667], [-6.627, -13.016, 15.271], [-4.395, -12.206, 15.664], [-8.451, -11.453, 15.643], [-4.819, -14.603, 15.587], [-8.882, -13.837, 15.657], [-6.633, -5.67, 17.645], [-4.398, -4.894, 17.598], [-8.437, -4.107, 17.685], [-7.082, -8.046, 17.698], [-4.855, -7.238, 17.648], [-8.877, -6.469, 17.682], [-7.526, -10.42, 17.722], [-5.286, -9.629, 17.666], [-9.336, -8.836, 17.698], [-7.986, -12.79, 17.702], [-5.765, -12.006, 17.667], [-3.508, -11.195, 17.725], [-6.202, -14.364, 17.676], [-3.961, -13.581, 17.725], [-8.015, -5.405, 19.807], [-5.777, -4.614, 19.807], [-3.538, -3.823, 19.807], [-8.463, -7.777, 19.807], [-6.224, -6.986, 19.807], [-3.986, -6.196, 19.807], [-8.91, -10.15, 19.807], [-6.672, -9.359, 19.807], [-4.434, -8.568, 19.807], [-9.358, -12.522, 19.807], [-7.12, -11.732, 19.807], [-4.881, -10.941, 19.807], [-7.567, -14.104, 19.807], [-5.329, -13.313, 19.807], [-5.329, -5.932, 21.863], [-9.358, -5.141, 21.863], [-7.12, -4.35, 21.863], [-5.777, -8.305, 21.863], [-3.538, -7.514, 21.863], [-7.567, -6.723, 21.863], [-6.224, -10.677, 21.863], [-3.986, -9.886, 21.863], [-8.015, -9.096, 21.863], [-6.672, -13.05, 21.863], [-4.434, -12.259, 21.863], [-8.463, -11.468, 21.863], [-4.881, -14.631, 21.863], [-8.91, -13.841, 21.863]]}, "notes_on_the_results": {"warnings": ["The first layer has been pulled out of shape. For 1 of its 14 Cu, the nearest atom of the film's other layers is 3.50 Å away, against 2.47 Å as it was laid. Parting the film just behind that layer wasn't calculated.", "To fit the cell, the film's area is reduced by over 5%. The metal's surface energy is that strained film's. The comparison with measurements used unstrained ones, so it doesn't test this one.", "The work to part, the contact angle and any cap on the work of adhesion are the strained film's too. A thick film or a drop would shed the strain, and its values would need a less strained cell.", "In every placing that PET-MAD tried, some atom left its layer, so this interface is not abrupt."]}, "run_times": ["search of a film's placings with PET-MAD (104 atoms): 90 s on 16 vCPUs (Intel Xeon).", "r²SCAN+rVV10 relaxation of a slab, 5 runs (48 to 104 atoms): 62 to 807 s each on 16 vCPUs (AMD EPYC, Intel Xeon).", "r²SCAN+rVV10 relaxation of a metal's crystal and slab, 4 runs (8 atoms): 21 to 78 s each on 16 vCPUs (AMD EPYC, Intel Xeon)."]}